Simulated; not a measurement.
{"series": "the step X• + H₂O → X–OH + H (X is the site's own atom), at the dangling bonds in a stack of HfO₂/SiO₂ on Si₀.₅Ge₀.₅(001)", "what_changes": "the site", "about": "These values are gathered from the members' own records, and the series may have further members that aren't given here. A pair of members is compared in the methods that have both. The methods disagree on it if two put it in opposite orders, each by more than any stated margin, and it's otherwise too close to tell if one is within that margin. Signs are counted likewise. A percentage is null where the mean size is within the margin. Agreement between methods doesn't show that they're right.", "quantities": [{"quantity": "the barrier from the start, in eV", "methods_and_checks": ["Plane-wave PAW DFT, with waves that fade out about a cutoff of 510 eV and end at 561, the one k-point (¼, ¼, ¼) and 0.01 eV of Gaussian smearing. A learned potential proposed each route, and r²SCAN and HSE06 each relaxed its ends and its elastic band, unless a member's note says otherwise. The other hybrids are single points on HSE06's path, and the other functionals on r²SCAN's. Each member has its own lowest route, so the partner atoms can differ, as well as what the series changes. A route has a start and an end. Each is this route's own local minimum, with the reactants or the products side by side, and their lowest form can lie well under it. A site alone was relaxed once from the clean stack's structure, with no search for lower forms. Against 10 measured activation energies of H₂'s reaction with dangling bonds and of the H's loss, with zero-point terms, HSE06 was 0.35 eV off on average (16% of their size). That missed our marks, but beat predicting no change between like cases. The others' mean misses were: HISS 0.36 eV (17%), r²SCAN 0.39 eV (18%). At the Si and Ge of a channel, its barriers counted from H₂ in the gas were on average 0.33 eV too low (21%), and its energies to free an H atom 0.48 eV too high (18%). Some of the measured barriers count from H₂ dissolved in the oxide, which could move that first error by 0.1 eV (6%) either way. Those are all in Si, SiGe, SiC or SiO₂, and no other material's, passivant's or step's energy was checked."], "members": [{"member": "a dangling bond on Si, backed by one Ge, one O and one Si, at H102, 0.7 Å into the Si₀.₅Ge₀.₅ from interface 1, the upper (001) face of Si₀.₅Ge₀.₅ under SiO₂", "note": "In HSE06 the molecule starts bonded to Hf140, 1.46 eV under the separated parts, so the barrier from the start includes freeing it from there. In HSE06 and r²SCAN the H that is given off ends bonded to Si77, and not as a free atom. In r²SCAN another route's end, with the products placed otherwise, lies 0.71 eV under this one's, so the barrier from there is that much higher. The two paths differ in whether Ge69–Si77 changes, so some of the functionals' spread may come from that. An H lies between its bonds at only one of HSE06's and r²SCAN's tops. So r²SCAN's zero-point terms may not suit the hybrids' barriers, and neither the hybrids' rates nor an isotope ratio is given.", "HSE06": 2.03, "HISS": 2.25, "LC-ωPBE": 2.35, "r²SCAN": 1.94, "r²SCAN+rVV10": 1.93, "RPBE": 1.77}, {"member": "a dangling bond on Si, backed by one Ge, one O and one Si, at H114, 0.4 Å into the Si₀.₅Ge₀.₅ from interface 4, the lower (001) face of Si₀.₅Ge₀.₅ under SiO₂", "note": "In HSE06 the molecule starts bonded to Hf266, 1.17 eV under the separated parts, so the barrier from the start includes freeing it from there. In HSE06 and r²SCAN the H that is given off ends bonded to Si1, and not as a free atom. In r²SCAN the path passes a well of at least 0.49 eV, so it is more than one step, and only one of its tops was climbed.", "HSE06": 1.44, "HISS": 1.6, "LC-ωPBE": 1.6, "r²SCAN": 1.38, "r²SCAN+rVV10": 1.39, "RPBE": 1.22}], "agreement": {"margin": 0.05, "all methods": {"on_each_member's_sign": {"agree": 2, "disagree": 0}, "on_each_pair's_order": {"agree": 1, "disagree": 0}}, "HISS against HSE06": {"on_each_member's_sign": {"agree": 2, "disagree": 0}, "on_each_pair's_order": {"agree": 1, "disagree": 0}, "mean_difference": 0.19, "mean_absolute_difference_as_percent_of_the_mean_size": 11.0, "mean_absolute_difference_in_changes_between_members_as_percent_of_their_mean_size": 10.2}, "LC-ωPBE against HSE06": {"on_each_member's_sign": {"agree": 2, "disagree": 0}, "on_each_pair's_order": {"agree": 1, "disagree": 0}, "mean_difference": 0.24, "mean_absolute_difference_as_percent_of_the_mean_size": 13.8, "mean_absolute_difference_in_changes_between_members_as_percent_of_their_mean_size": 27.1}, "r²SCAN against HSE06": {"on_each_member's_sign": {"agree": 2, "disagree": 0}, "on_each_pair's_order": {"agree": 1, "disagree": 0}, "mean_difference": -0.075, "mean_absolute_difference_as_percent_of_the_mean_size": 4.3, "mean_absolute_difference_in_changes_between_members_as_percent_of_their_mean_size": 5.1}, "r²SCAN+rVV10 against HSE06": {"on_each_member's_sign": {"agree": 2, "disagree": 0}, "on_each_pair's_order": {"agree": 1, "disagree": 0}, "mean_difference": -0.075, "mean_absolute_difference_as_percent_of_the_mean_size": 4.3, "mean_absolute_difference_in_changes_between_members_as_percent_of_their_mean_size": 8.5}, "RPBE against HSE06": {"on_each_member's_sign": {"agree": 2, "disagree": 0}, "on_each_pair's_order": {"agree": 1, "disagree": 0}, "mean_difference": -0.24, "mean_absolute_difference_as_percent_of_the_mean_size": 13.8, "mean_absolute_difference_in_changes_between_members_as_percent_of_their_mean_size": 6.8}}}, {"quantity": "the reverse barrier, in eV", "methods_and_checks": ["Plane-wave PAW DFT, with waves that fade out about a cutoff of 510 eV and end at 561, the one k-point (¼, ¼, ¼) and 0.01 eV of Gaussian smearing. A learned potential proposed each route, and r²SCAN and HSE06 each relaxed its ends and its elastic band, unless a member's note says otherwise. The other hybrids are single points on HSE06's path, and the other functionals on r²SCAN's. Each member has its own lowest route, so the partner atoms can differ, as well as what the series changes. A route has a start and an end. Each is this route's own local minimum, with the reactants or the products side by side, and their lowest form can lie well under it. A site alone was relaxed once from the clean stack's structure, with no search for lower forms. Against 10 measured activation energies of H₂'s reaction with dangling bonds and of the H's loss, with zero-point terms, HSE06 was 0.35 eV off on average (16% of their size). That missed our marks, but beat predicting no change between like cases. The others' mean misses were: HISS 0.36 eV (17%), r²SCAN 0.39 eV (18%). At the Si and Ge of a channel, its barriers counted from H₂ in the gas were on average 0.33 eV too low (21%), and its energies to free an H atom 0.48 eV too high (18%). Some of the measured barriers count from H₂ dissolved in the oxide, which could move that first error by 0.1 eV (6%) either way. Those are all in Si, SiGe, SiC or SiO₂, and no other material's, passivant's or step's energy was checked."], "members": [{"member": "a dangling bond on Si, backed by one Ge, one O and one Si, at H102, 0.7 Å into the Si₀.₅Ge₀.₅ from interface 1, the upper (001) face of Si₀.₅Ge₀.₅ under SiO₂", "note": "In HSE06 the molecule starts bonded to Hf140, 1.46 eV under the separated parts, so the barrier from the start includes freeing it from there. In HSE06 and r²SCAN the H that is given off ends bonded to Si77, and not as a free atom. In r²SCAN another route's end, with the products placed otherwise, lies 0.71 eV under this one's, so the barrier from there is that much higher. The two paths differ in whether Ge69–Si77 changes, so some of the functionals' spread may come from that. An H lies between its bonds at only one of HSE06's and r²SCAN's tops. So r²SCAN's zero-point terms may not suit the hybrids' barriers, and neither the hybrids' rates nor an isotope ratio is given.", "HSE06": 0.82, "HISS": 0.83, "LC-ωPBE": 0.82}, {"member": "a dangling bond on Si, backed by one Ge, one O and one Si, at H114, 0.4 Å into the Si₀.₅Ge₀.₅ from interface 4, the lower (001) face of Si₀.₅Ge₀.₅ under SiO₂", "note": "In HSE06 the molecule starts bonded to Hf266, 1.17 eV under the separated parts, so the barrier from the start includes freeing it from there. In HSE06 and r²SCAN the H that is given off ends bonded to Si1, and not as a free atom. In r²SCAN the path passes a well of at least 0.49 eV, so it is more than one step, and only one of its tops was climbed.", "HSE06": 1.61, "HISS": 1.79, "LC-ωPBE": 1.87, "r²SCAN": 1.62, "r²SCAN+rVV10": 1.59, "RPBE": 1.33}], "agreement": {"margin": 0.05, "all methods": {"on_each_member's_sign": {"agree": 2, "disagree": 0}, "on_each_pair's_order": {"agree": 1, "disagree": 0}}, "HISS against HSE06": {"on_each_member's_sign": {"agree": 2, "disagree": 0}, "on_each_pair's_order": {"agree": 1, "disagree": 0}, "mean_difference": 0.095, "mean_absolute_difference_as_percent_of_the_mean_size": 7.8, "mean_absolute_difference_in_changes_between_members_as_percent_of_their_mean_size": 21.5}, "LC-ωPBE against HSE06": {"on_each_member's_sign": {"agree": 2, "disagree": 0}, "on_each_pair's_order": {"agree": 1, "disagree": 0}, "mean_difference": 0.13, "mean_absolute_difference_as_percent_of_the_mean_size": 10.7, "mean_absolute_difference_in_changes_between_members_as_percent_of_their_mean_size": 32.9}}}, {"quantity": "the reaction energy, in eV", "methods_and_checks": ["Plane-wave PAW DFT, with waves that fade out about a cutoff of 510 eV and end at 561, the one k-point (¼, ¼, ¼) and 0.01 eV of Gaussian smearing. A learned potential proposed each route, and r²SCAN and HSE06 each relaxed its ends and its elastic band, unless a member's note says otherwise. The other hybrids are single points on HSE06's path, and the other functionals on r²SCAN's. Each member has its own lowest route, so the partner atoms can differ, as well as what the series changes. A route has a start and an end. Each is this route's own local minimum, with the reactants or the products side by side, and their lowest form can lie well under it. A site alone was relaxed once from the clean stack's structure, with no search for lower forms. Against 10 measured activation energies of H₂'s reaction with dangling bonds and of the H's loss, with zero-point terms, HSE06 was 0.35 eV off on average (16% of their size). That missed our marks, but beat predicting no change between like cases. The others' mean misses were: HISS 0.36 eV (17%), r²SCAN 0.39 eV (18%). At the Si and Ge of a channel, its barriers counted from H₂ in the gas were on average 0.33 eV too low (21%), and its energies to free an H atom 0.48 eV too high (18%). Some of the measured barriers count from H₂ dissolved in the oxide, which could move that first error by 0.1 eV (6%) either way. Those are all in Si, SiGe, SiC or SiO₂, and no other material's, passivant's or step's energy was checked."], "members": [{"member": "a dangling bond on Si, backed by one Ge, one O and one Si, at H102, 0.7 Å into the Si₀.₅Ge₀.₅ from interface 1, the upper (001) face of Si₀.₅Ge₀.₅ under SiO₂", "note": "In HSE06 the molecule starts bonded to Hf140, 1.46 eV under the separated parts, so the barrier from the start includes freeing it from there. In HSE06 and r²SCAN the H that is given off ends bonded to Si77, and not as a free atom. In r²SCAN another route's end, with the products placed otherwise, lies 0.71 eV under this one's, so the barrier from there is that much higher. The two paths differ in whether Ge69–Si77 changes, so some of the functionals' spread may come from that. An H lies between its bonds at only one of HSE06's and r²SCAN's tops. So r²SCAN's zero-point terms may not suit the hybrids' barriers, and neither the hybrids' rates nor an isotope ratio is given.", "HSE06": 1.21, "HISS": 1.42, "LC-ωPBE": 1.53}, {"member": "a dangling bond on Si, backed by one Ge, one O and one Si, at H114, 0.4 Å into the Si₀.₅Ge₀.₅ from interface 4, the lower (001) face of Si₀.₅Ge₀.₅ under SiO₂", "note": "In HSE06 the molecule starts bonded to Hf266, 1.17 eV under the separated parts, so the barrier from the start includes freeing it from there. In HSE06 and r²SCAN the H that is given off ends bonded to Si1, and not as a free atom. In r²SCAN the path passes a well of at least 0.49 eV, so it is more than one step, and only one of its tops was climbed.", "HSE06": -0.16, "HISS": -0.19, "LC-ωPBE": -0.27, "r²SCAN": -0.23, "r²SCAN+rVV10": -0.2, "RPBE": -0.11}], "agreement": {"margin": 0.05, "all methods": {"on_each_member's_sign": {"agree": 2, "disagree": 0}, "on_each_pair's_order": {"agree": 1, "disagree": 0}}, "HISS against HSE06": {"on_each_member's_sign": {"agree": 2, "disagree": 0}, "on_each_pair's_order": {"agree": 1, "disagree": 0}, "mean_difference": 0.09, "mean_absolute_difference_as_percent_of_the_mean_size": 17.5, "mean_absolute_difference_in_changes_between_members_as_percent_of_their_mean_size": 17.5}, "LC-ωPBE against HSE06": {"on_each_member's_sign": {"agree": 2, "disagree": 0}, "on_each_pair's_order": {"agree": 1, "disagree": 0}, "mean_difference": 0.105, "mean_absolute_difference_as_percent_of_the_mean_size": 31.4, "mean_absolute_difference_in_changes_between_members_as_percent_of_their_mean_size": 31.4}}}, {"quantity": "the top's height over the separated reactants, with the site neutral, any molecule in the gas and any carrier at the band edge of Si₀.₅Ge₀.₅, in eV", "methods_and_checks": ["Plane-wave PAW DFT, with waves that fade out about a cutoff of 510 eV and end at 561, the one k-point (¼, ¼, ¼) and 0.01 eV of Gaussian smearing. A learned potential proposed each route, and r²SCAN and HSE06 each relaxed its ends and its elastic band, unless a member's note says otherwise. The other hybrids are single points on HSE06's path, and the other functionals on r²SCAN's. Each member has its own lowest route, so the partner atoms can differ, as well as what the series changes. A route has a start and an end. Each is this route's own local minimum, with the reactants or the products side by side, and their lowest form can lie well under it. A site alone was relaxed once from the clean stack's structure, with no search for lower forms. Against 10 measured activation energies of H₂'s reaction with dangling bonds and of the H's loss, with zero-point terms, HSE06 was 0.35 eV off on average (16% of their size). That missed our marks, but beat predicting no change between like cases. The others' mean misses were: HISS 0.36 eV (17%), r²SCAN 0.39 eV (18%). At the Si and Ge of a channel, its barriers counted from H₂ in the gas were on average 0.33 eV too low (21%), and its energies to free an H atom 0.48 eV too high (18%). Some of the measured barriers count from H₂ dissolved in the oxide, which could move that first error by 0.1 eV (6%) either way. Those are all in Si, SiGe, SiC or SiO₂, and no other material's, passivant's or step's energy was checked."], "members": [{"member": "a dangling bond on Si, backed by one Ge, one O and one Si, at H102, 0.7 Å into the Si₀.₅Ge₀.₅ from interface 1, the upper (001) face of Si₀.₅Ge₀.₅ under SiO₂", "note": "In HSE06 the molecule starts bonded to Hf140, 1.46 eV under the separated parts, so the barrier from the start includes freeing it from there. In HSE06 and r²SCAN the H that is given off ends bonded to Si77, and not as a free atom. In r²SCAN another route's end, with the products placed otherwise, lies 0.71 eV under this one's, so the barrier from there is that much higher. The two paths differ in whether Ge69–Si77 changes, so some of the functionals' spread may come from that. An H lies between its bonds at only one of HSE06's and r²SCAN's tops. So r²SCAN's zero-point terms may not suit the hybrids' barriers, and neither the hybrids' rates nor an isotope ratio is given.", "HSE06": 0.56, "HISS": 0.66, "LC-ωPBE": 0.85, "r²SCAN": 0.29, "r²SCAN+rVV10": 0.08, "RPBE": 0.79}, {"member": "a dangling bond on Si, backed by one Ge, one O and one Si, at H114, 0.4 Å into the Si₀.₅Ge₀.₅ from interface 4, the lower (001) face of Si₀.₅Ge₀.₅ under SiO₂", "note": "In HSE06 the molecule starts bonded to Hf266, 1.17 eV under the separated parts, so the barrier from the start includes freeing it from there. In HSE06 and r²SCAN the H that is given off ends bonded to Si1, and not as a free atom. In r²SCAN the path passes a well of at least 0.49 eV, so it is more than one step, and only one of its tops was climbed.", "HSE06": 0.27, "HISS": 0.3, "LC-ωPBE": 0.39, "r²SCAN": 0.01, "r²SCAN+rVV10": -0.21, "RPBE": 0.5}], "agreement": {"margin": 0.05, "all methods": {"on_each_member's_sign": {"agree": 1, "disagree": 1}, "on_each_pair's_order": {"agree": 1, "disagree": 0}}, "HISS against HSE06": {"on_each_member's_sign": {"agree": 2, "disagree": 0}, "on_each_pair's_order": {"agree": 1, "disagree": 0}, "mean_difference": 0.065, "mean_absolute_difference_as_percent_of_the_mean_size": 15.7, "mean_absolute_difference_in_changes_between_members_as_percent_of_their_mean_size": 24.1}, "LC-ωPBE against HSE06": {"on_each_member's_sign": {"agree": 2, "disagree": 0}, "on_each_pair's_order": {"agree": 1, "disagree": 0}, "mean_difference": 0.205, "mean_absolute_difference_as_percent_of_the_mean_size": 49.4, "mean_absolute_difference_in_changes_between_members_as_percent_of_their_mean_size": 58.6}, "r²SCAN against HSE06": {"on_each_member's_sign": {"agree": 1, "disagree": 0, "too_close_to_tell": 1}, "on_each_pair's_order": {"agree": 1, "disagree": 0}, "mean_difference": -0.265, "mean_absolute_difference_as_percent_of_the_mean_size": 63.9, "mean_absolute_difference_in_changes_between_members_as_percent_of_their_mean_size": 3.4}, "r²SCAN+rVV10 against HSE06": {"on_each_member's_sign": {"agree": 1, "disagree": 1}, "on_each_pair's_order": {"agree": 1, "disagree": 0}, "mean_difference": -0.48, "mean_absolute_difference_as_percent_of_the_mean_size": 115.7, "mean_absolute_difference_in_changes_between_members_as_percent_of_their_mean_size": 0.0}, "RPBE against HSE06": {"on_each_member's_sign": {"agree": 2, "disagree": 0}, "on_each_pair's_order": {"agree": 1, "disagree": 0}, "mean_difference": 0.23, "mean_absolute_difference_as_percent_of_the_mean_size": 55.4, "mean_absolute_difference_in_changes_between_members_as_percent_of_their_mean_size": 0.0}}}]}